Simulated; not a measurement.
{"formula": "ScRhSi2", "space_group": "Pnma", "property": "plasma frequency and Fermi velocity", "method": {"name": "r²SCAN", "program": "The DFT code and BoltzTraP2 26.3.1", "known_error": "In our tests on 28 metals, its plasma frequencies missed the measured ones by 13% in the median and were mostly too high, most of all in the magnets Fe and FeSn, at 1.7 and 2.6 times the measured."}, "notes": ["BoltzTraP2 interpolated the bands from 2616 irreducible k-points. The sums over the Fermi surface are at 300 K, without spin–orbit coupling. The plasma frequency is Drude's, unscreened. All electrons are taken to have one mean free path λ, which isn't calculated. Correlations that make electrons heavier are left out."], "values": {"plasma_frequency_eV": 2.47, "rms_fermi_velocity_1e5_m_per_s": 4.62, "resistivity_times_mean_free_path_1e-16_ohm_m2": 39.8, "lowest_plasma_frequency_eV": 1.27, "highest_plasma_frequency_eV": 3.4, "resistivity_times_mean_free_path_along_best_axis_1e-16_ohm_m2": 23.9, "resistivity_times_mean_free_path_along_worst_axis_1e-16_ohm_m2": 122}, "structure": {"cell": {"a": 6.308, "b": 4.025, "c": 9.52}, "sites": [["Sc", "4c", 0.2391, 0.25, 0.3179], ["Rh", "4c", 0.0837, 0.25, 0.5991], ["Si", "4c", 0.2324, 0.25, 0.0284], ["Si", "4c", 0.4556, 0.25, 0.6579]], "relaxed_in": "r²SCAN", "starting_structure": "a measured one from the Crystallography Open Database"}, "ground_state": {"method": "r²SCAN", "program": "dft", "energy_above_hull_meV_per_atom": 0, "magnetic_order": "none"}, "notes_on_the_results": {"notes": ["The plasma frequency is 3.40 eV along b, 2.26 along a and 1.27 along c, with a root mean square of 2.47.", "The resistivity times λ is 23.9 × 10⁻¹⁶ Ω m² along b, 39.5 along a and 122 along c, with a harmonic mean of 39.8."]}, "run_times": {"this_property": ["r²SCAN single point with band energies, 11 runs (16 atoms, 192 k-points): from 13 s (bands at 69 k-points) to 1.7 min (bands at 1,016 k-points) on 16 vCPUs, summing to 7.6 min.", "BoltzTraP2, band interpolation and Boltzmann transport, 5 runs (16 atoms): from 3 s (5 bands, 69 irreducible k-points) to 40 s (7 bands, 2,616 irreducible k-points) on 4 vCPUs (AMD EPYC), summing to 58 s.", "Together these used 2.1 vCPU-hours."]}}